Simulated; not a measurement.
{"material": "BiTeI on MoS₂", "family": "stacked monolayers of unlike semiconductors", "design": {"first": "MoS2", "second": "BiTeI"}, "what": "The band offsets of one monolayer on another. The barrier for an electron is the second sheet's conduction edge less the first's, and for a hole the first's valence edge less the second's. Where a sheet's two faces are of different elements, the one named last faces the other sheet. A polar sheet's free structure may be given either way up. No sheet's stability was tested. Structures are Cartesian, in Å.", "method": "The programs are VASP 6.6.1 (our patched build r9) and our DFT code, both without spin polarisation. Each free sheet is relaxed in r²SCAN+rVV10 in VASP, within its structure type, after a rough relaxation in PBEsol. Its band edges against the vacuum are from HSE06 in VASP, plus a shift by spin–orbit coupling. Its r²SCAN edges, which are given for comparison, are also VASP's, without the coupling. For MoS₂, the spin–orbit shift is from r²SCAN in VASP. For BiTeI, the spin–orbit shift is the difference between HSE06's bands with and without the coupling, in our DFT code. That sheet's bands are then interpolated onto a finer k-mesh, with the help of r²SCAN's bands with the coupling, also from our DFT code. The rise in the vacuum level across BiTeI is from HSE06 in VASP, plus what the coupling adds to it in our DFT code's HSE06. A slightly strained common cell gives the spacing, the binding and the dipole that joining makes, which is added to the offsets. The stack is relaxed in r²SCAN+rVV10 in VASP, with no dipole correction. Its binding and dipole are from single points in r²SCAN+rVV10 in our DFT code, with a dipole correction and without spin–orbit coupling. The common cell stands for a twisted or incommensurate stack, on which the spacing and binding depend. The sheets' mixing of states and screening of each other are left out, as are excitons, and an alloy is one ordered cell. The check against measurements used only VASP, with spin–orbit shifts from r²SCAN, so the steps in our DFT code are untested against measurement.", "check_against_measurements": {"summary": "No barrier for electrons was scored against a measurement in this family. Five between dichalcogenides of Mo, W or Pt were missed by 0.07 eV on average (Baranowski 2017, Li 2021, Catanzaro 2023, Zhao 2024, Zhang 2025). The one that was found for another sheet, from MoS₂ into BN, is converted from two measurements for holes that disagree (Xing 2020, Huberich 2026), and the calculation is 1.3 eV under their mean. The barrier for holes failed its check, mostly through doubtful measurements that it missed by up to 2.8 eV, as from WSe₂ into SnS₂ (Zribi 2019). It was 0.4 to 0.5 eV too small into BN from three dichalcogenides (Ulstrup 2019, Sushko 2020, Magorrian 2022), and 0.4 too large from MoSe₂ into PbI₂ (Xiao 2020). From WS₂ into GaS it is 0.97 eV, against 0.58 for stoichiometric GaS and 0.92 for a sulphur-poor film (Lu 2021). The least change below is a guess from those misses. No binding energy was checked.", "properties": {"barrier for electrons": {"bar": "unchecked", "least_change_taken_as_resolved": "0.6 eV"}}, "failed": {"barrier for holes": "an error in a change of 1.12 eV, against a bar of 0.35 and 1.07 for predicting no change, mostly through three doubtful measurements among nine"}}, "caution": "Some of these results are doubtful; see the notes after them.", "first": {"name": "MoS2", "formula": "MoS2", "structure_type": "trigonal prisms, like MoS₂", "edges_against_the_facing_vacuum_eV": {"r2SCAN": {"valence": -6.111, "conduction": -4.344}, "HSE06": {"valence": -6.361, "conduction": -4.207}, "HSE06_with_spin_orbit_shift": {"valence": -6.286, "conduction": -4.212}}, "edges_in_this_cell's_zone": ["K", "K"], "gap_eV": 2.074, "least_direct_gap_eV": 2.074, "vacuum_rise_from_far_to_facing_side_eV": 0.0, "before_relaxing": {"symbols": ["S", "Mo", "S"], "cell": [[3.1571, 0.0, 0.0], [-1.57855, 2.734129, 0.0], [0.0, 0.0, 17.153204]], "positions": [[-0.0, 1.822753, 7.0], [0.0, 0.0, 8.576602], [-0.0, 1.822753, 10.153204]]}, "relaxed": {"symbols": ["S", "Mo", "S"], "cell": [[3.174149, 0.0, 0.0], [-1.587075, 2.748894, 0.0], [0.0, 0.0, 17.111484]], "positions": [[-0.0, 1.832596, 7.0], [-0.0, 0.0, 8.555742], [-0.0, 1.832596, 10.111484]]}}, "second": {"name": "BiTeI", "formula": "BiTeI", "structure_type": "octahedra, like CdI₂", "edges_against_the_facing_vacuum_eV": {"r2SCAN": {"valence": -6.195, "conduction": -4.311}, "HSE06": {"valence": -6.44, "conduction": -4.316}, "HSE06_with_spin_orbit_shift": {"valence": -6.296, "conduction": -5.323}}, "edges_in_this_cell's_zone": ["0.24 Å⁻¹ from Γ", "0.07 Å⁻¹ from Γ"], "gap_eV": 0.974, "least_direct_gap_eV": 1.144, "vacuum_rise_from_far_to_facing_side_eV": 0.572, "before_relaxing": {"symbols": ["I", "Bi", "Te"], "cell": [[4.3043, 0.0, 0.0], [-2.15215, 3.727633, 0.0], [0.0, 0.0, 17.378938]], "positions": [[0.0, 2.485089, 7.0], [0.0, 0.0, 8.698362], [2.15215, 1.242544, 10.378938]]}, "relaxed": {"symbols": ["I", "Bi", "Te"], "cell": [[4.355657, 0.0, 0.0], [-2.177829, 3.77211, 0.0], [0.0, 0.0, 17.788384]], "positions": [[-0.0, 2.51474, 7.0], [-0.0, 0.0, 9.077752], [2.177829, 1.25737, 10.788384]]}}, "alignment": "type II, with electrons in BiTeI and holes in MoS₂, 0.90 eV apart", "barriers_from_first_into_second_eV": {"electron": -1.173, "hole": 0.073}, "stack": {"principal_strains": [[0.0035, 0.0035], [-0.0034, -0.0034]], "spacing_A": 3.549, "rigid_binding_meV_per_A2": 13.23, "rise_of_second_sheet_by_the_dipole_eV": -0.062, "before_relaxing": {"symbols": ["S", "Mo", "S", "S", "Mo", "S", "S", "Mo", "S", "S", "Mo", "S", "S", "Mo", "S", "S", "Mo", "S", "S", "Mo", "S", "S", "Mo", "S", "S", "Mo", "S", "S", "Mo", "S", "S", "Mo", "S", "S", "Mo", "S", "S", "Mo", "S", "I", "Bi", "Te", "I", "Bi", "Te", "I", "Bi", "Te", "I", "Bi", "Te", "I", "Bi", "Te", "I", "Bi", "Te", "I", "Bi", "Te"], "cell": [[11.484341, 0.0, 0.0], [-5.74217, 9.94573, 0.0], [0.0, 0.0, 24.436868]], "positions": [[-1.325117, 7.90558, 7.0], [-2.650233, 9.180674, 8.555742], [-1.325117, 7.90558, 10.111484], [1.766821, 7.140524, 7.0], [0.441705, 8.415618, 8.555742], [1.766821, 7.140524, 10.111484], [4.858759, 6.375468, 7.0], [3.533643, 7.650562, 8.555742], [4.858759, 6.375468, 10.111484], [7.950697, 5.610412, 7.0], [6.625581, 6.885506, 8.555742], [7.950697, 5.610412, 10.111484], [-0.441706, 4.845356, 7.0], [-1.766822, 6.12045, 8.555742], [-0.441706, 4.845356, 10.111484], [2.650232, 4.080299, 7.0], [1.325116, 5.355393, 8.555742], [2.650232, 4.080299, 10.111484], [5.74217, 3.315243, 7.0], [4.417054, 4.590337, 8.555742], [5.74217, 3.315243, 10.111484], [8.834108, 2.550187, 7.0], [7.508992, 3.825281, 8.555742], [8.834108, 2.550187, 10.111484], [0.441705, 1.785131, 7.0], [-0.883411, 3.060225, 8.555742], [0.441705, 1.785131, 10.111484], [3.533643, 1.020075, 7.0], [2.208527, 2.295169, 8.555742], [3.533643, 1.020075, 10.111484], [6.625581, 0.255018, 7.0], [5.300465, 1.530112, 8.555742], [6.625581, 0.255018, 10.111484], [3.975348, 9.435693, 7.0], [8.392403, 0.765056, 8.555742], [3.975348, 9.435693, 10.111484], [-4.417054, 8.670637, 7.0], [0.0, 0.0, 8.555742], [-4.417054, 8.670637, 10.111484], [6.87248, 1.117213, 13.648484], [8.5131, 3.011637, 15.726236], [6.05217, 3.485244, 17.436868], [3.59124, 3.95885, 13.648484], [5.23186, 5.853275, 15.726236], [2.77093, 6.326881, 17.436868], [-2.971241, 9.642124, 13.648484], [4.41155, 1.590819, 15.726236], [1.95062, 2.064425, 17.436868], [0.31, 6.800487, 13.648484], [1.95062, 8.694912, 15.726236], [-0.510311, 9.168518, 17.436868], [-0.51031, 2.538031, 13.648484], [1.13031, 4.432456, 15.726236], [-1.330621, 4.906063, 17.436868], [4.41155, 8.221306, 13.648484], [0.31, 0.17, 15.726236], [9.33341, 0.643607, 17.436868], [7.69279, 5.379669, 13.648484], [-2.15093, 7.274093, 15.726236], [6.87248, 7.7477, 17.436868]]}, "relaxed": {"symbols": ["S", "Mo", "S", "S", "Mo", "S", "S", "Mo", "S", "S", "Mo", "S", "S", "Mo", "S", "S", "Mo", "S", "S", "Mo", "S", "S", "Mo", "S", "S", "Mo", "S", "S", "Mo", "S", "S", "Mo", "S", "S", "Mo", "S", "S", "Mo", "S", "I", "Bi", "Te", "I", "Bi", "Te", "I", "Bi", "Te", "I", "Bi", "Te", "I", "Bi", "Te", "I", "Bi", "Te", "I", "Bi", "Te"], "cell": [[11.484341, 0.0, 0.0], [-5.74217, 9.94573, 0.0], [0.0, 0.0, 24.453609]], "positions": [[-1.325912, 7.905198, 7.002198], [-2.650418, 9.181009, 8.555949], [-1.32697, 7.90472, 10.110229], [1.766877, 7.141337, 7.001809], [0.440959, 8.414408, 8.553287], [1.769009, 7.142326, 10.106998], [4.858399, 6.375329, 7.002212], [3.534413, 7.650728, 8.554675], [4.859694, 6.373519, 10.109543], [7.951164, 5.610753, 7.0], [6.62508, 6.886094, 8.552559], [7.952176, 5.611261, 10.094763], [-0.440883, 4.844993, 7.002222], [-1.765541, 6.120457, 8.552894], [-0.440893, 4.844842, 10.110393], [2.649677, 4.080788, 7.000922], [1.324557, 5.356435, 8.553552], [2.646832, 4.081091, 10.100596], [5.742071, 3.315378, 7.003712], [4.41692, 4.590113, 8.55492], [5.742679, 3.315476, 10.111376], [8.834563, 2.550416, 7.00231], [7.508978, 3.824798, 8.553612], [8.833008, 2.550321, 10.110266], [0.440648, 1.784914, 7.001579], [-0.8834, 3.060033, 8.555662], [0.443142, 1.782659, 10.103676], [3.53389, 1.019673, 7.001847], [2.208496, 2.294998, 8.551853], [3.535186, 1.022894, 10.106866], [6.625478, 0.254313, 7.000809], [5.300685, 1.530422, 8.553911], [6.624165, 0.251361, 10.100015], [3.975745, 9.435225, 7.001673], [8.392133, 0.765415, 8.552981], [3.974707, 9.437985, 10.104736], [-4.416556, 8.671565, 7.002188], [9.5e-05, -0.00043, 8.553733], [-4.417842, 8.670391, 10.109163], [6.874039, 1.122332, 13.656312], [8.512269, 3.011351, 15.736657], [6.051708, 3.484872, 17.453609], [3.595893, 3.958182, 13.65573], [5.232437, 5.852696, 15.736544], [2.770181, 6.327154, 17.45227], [-2.971043, 9.640722, 13.651388], [4.412509, 1.592065, 15.737319], [1.950398, 2.06451, 17.452055], [0.308086, 6.799964, 13.650698], [1.951155, 8.694766, 15.738518], [-0.509937, 9.168217, 17.452354], [-0.513637, 2.540823, 13.653148], [1.129156, 4.432912, 15.73762], [-1.329665, 4.906423, 17.452781], [4.412587, 8.218347, 13.652631], [0.309955, 0.169238, 15.738135], [9.333852, 0.642975, 17.452618], [7.690283, 5.377398, 13.662135], [-2.150702, 7.274121, 15.737381], [6.872556, 7.748664, 17.45266]]}}, "notes_on_the_results": {"warnings": ["One barrier is too near zero for this method to settle the type of alignment."]}, "run_times": ["HSE06 bands of a free sheet in our DFT code, on 12×12 k-points (3 atoms): 35 s on 16 vCPUs (Intel Xeon).", "HSE06 bands of a free sheet with spin–orbit coupling in our DFT code, on 12×12 k-points (3 atoms): 598 s on 16 vCPUs (Intel Xeon).", "r²SCAN bands of a free sheet with spin–orbit coupling in our DFT code, on 24×24 k-points (3 atoms): 79 s on 16 vCPUs (Intel Xeon).", "single point in r²SCAN+rVV10, in our DFT code, 3 runs (21 to 60 atoms): 20 to 28 s each on 8 vCPUs (AMD EPYC)."]}